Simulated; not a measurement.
{"reaction": "IrCp(CO)(SMe2) → IrCp(CO) + Me2S", "what": "Loss of SMe2 from carbonyl(cyclopentadienyl)(dimethyl sulfide)iridium as a neutral molecule, in the gas", "ligands": {"Cp": "cyclopentadienyl", "CO": "carbonyl", "SMe2": "dimethyl sulfide"}, "about": "Each species is calculated as one uncharged molecule in vacuum, in its lowest form found, whatever its form in a real solid, liquid or vapour. Molecules are chosen to fill series, and some have never been made.", "series": ["Loss of SMe2 from MCp(CO)(SMe2) as a neutral molecule, in the gas", "Loss of L from IrCp(CO)L as a neutral molecule, in the gas"], "method": {"program": "The DFT code, in Gaussian basis sets, with all electrons and scalar relativity (X2C).", "structures": "Shapes, conformers and spins were searched with the learned potential OrbMol-v2. The lowest few of each spin were then relaxed in PBE0-D3(BJ), which also gave the harmonic vibrations. That used x2c-TZVPPall on C and H, and the energies' basis on other atoms.", "energies": "Single points on those structures, each with a search for lower electronic states, in x2c-TZVPPall (quadruple zeta from K on) with added diffuse functions, and with no counterpoise correction. Open shells are unrestricted, and so is a singlet where that lowers it. Each species has the spin that is lowest in ωB97M-V, which is the main method. ωB97M(2) is a double hybrid. Its second-order term can fail badly for a partly filled d shell, above all in the first row.", "CCSD(T)": "On restricted Hartree–Fock orbitals, in x2c-TZVPPall, plus MP2's change on going to x2c-QZVPPall with added diffuse functions. Hf to Hg instead have cc-pwCVTZ-PP and cc-pwCVQZ-PP, with core potentials. The valence is correlated, with any shells just under it, and the rest is frozen. It isn't extrapolated to a complete basis.", "thermal_terms": "An ideal gas at 1 bar, of rigid rotors with PBE0-D3(BJ)'s unscaled harmonic vibrations. The entropy of modes under about 100 cm⁻¹ is damped by Grimme's formula. Only one conformer counts, so entropies and free energies of floppy molecules are rough. All the methods share these terms, and the spin–orbit shift.", "charges_and_bond_orders": "Intrinsic charges and spin populations come from the DFT code's own form of intrinsic atomic orbitals, and bond orders are Wiberg–Mayer indices in similar orbitals.", "spin_orbit_coupling": "Its shift is that of self-consistent two-component PBE0, in a triple-zeta basis with spin–orbit core potentials on heavy atoms. A light degenerate radical has its first-order lowering instead, and a free F, Cl or Br atom has its hydride's shift plus that lowering (an atom's from the DFT code's built-in PBE atom)."}, "check_against_measurements": "This reaction counts as unchecked, as the check had too few cases like it. On 25 measured binding enthalpies of neutral ligands (mostly CO on transition metals, and amines and ethers on group 13), ωB97M-V is off by a mean of 13 kJ/mol (12%), and misses the marks that were set beforehand.", "check_of_the_search": "Of 139 random reactions that were searched again, with 2.5 times the effort and other random starts, 0 of 263 species and 2 of 32 saddles came out over 4 kJ/mol lower. The largest fall in a barrier was 41 kJ/mol (13%). The reaction enthalpies moved by a mean of 0.1 kJ/mol (0.04%). That leaves out 1 whose repeat hadn't ended.", "doubts": ["Some of these results are doubtful; see the notes after them."], "products_less_reactants": {"enthalpy_at_298_K_kJ_per_mol": {"ωB97M-V": 202.6, "PBE0-D3(BJ)": 211.1, "r²SCAN-D4": 205.2, "ωB97M(2)": 229.4, "CCSD(T)": 217.9}, "agreement": "The 5 values agree on its sign. They span 27 kJ/mol, or 13% of ωB97M-V's.", "its_parts_kJ_per_mol": {"ωB97M-V electronic energy": 218.2, "spin–orbit shift": -8.4, "PBE0-D3(BJ) zero-point energy": -8.1, "heating to 298 K": 0.9}, "PBE0-D3(BJ)_entropy_at_298_K_J_per_mol_K": 193, "ωB97M-V_Gibbs_energy_at_1_bar_kJ_per_mol": {"298 K": 145, "500 K": 105, "700 K": 66}, "D3(BJ)_dispersion's_part_of_PBE0's_value_kJ_per_mol": 21.4}, "the_broken_bond_in_PBE0-D3(BJ)": {"ligand": "SMe2", "distances_Å": {"Ir–S": 2.249}, "bond_order": 0.61, "relaxed_force_constant_N_per_m": 212, "ligand's_intrinsic_charge_e": 0.3, "ligand's_Bader_charge_e": 0.18, "electronic_energy_to_part_the_unrelaxed_fragments_kJ_per_mol": 236, "their_relaxation_afterwards_kJ_per_mol": {"the rest": -9, "the ligand": -1}}, "ceilings_on_the_rate": {"method": "A rough ceiling, as no path was searched: the equilibrium constant, times the rate at which the two products would rejoin if every collision of hard spheres 5 Å across did so, and at most kT/h. A barrier to rejoining, a change of spin or the need to line up makes the real rate lower, perhaps by powers of ten. It's the forward rate alone, in the high-pressure limit, so a small molecule at a reactor's pressure can be far slower, and a surface far faster. The rates aren't checked against measurements, and an error of 10 kJ/mol changes one 8-fold at 300 °C. The methods share their entropies, whose error can be tenfold too, and isn't in the spread.", "200 °C": {"log10_of_the_rate_per_s": {"ωB97M-V": -2.4, "PBE0-D3(BJ)": -3.4, "r²SCAN-D4": -2.7, "ωB97M(2)": -5.4, "CCSD(T)": -4.1}, "spread_across_methods_in_powers_of_ten": 3.0, "in_ωB97M-V": {"set_by": "the products' parting", "ΔH_kJ_per_mol": 200, "log10_of_the_prefactor_of_exp(−ΔH/RT)_per_s": 19.7}}, "300 °C": {"log10_of_the_rate_per_s": {"ωB97M-V": 1.4, "PBE0-D3(BJ)": 0.7, "r²SCAN-D4": 1.2, "ωB97M(2)": -1.0, "CCSD(T)": 0.0}, "spread_across_methods_in_powers_of_ten": 2.4, "in_ωB97M-V": {"set_by": "the products' parting", "ΔH_kJ_per_mol": 199, "log10_of_the_prefactor_of_exp(−ΔH/RT)_per_s": 19.6}}, "400 °C": {"log10_of_the_rate_per_s": {"ωB97M-V": 4.2, "PBE0-D3(BJ)": 3.5, "r²SCAN-D4": 4.0, "ωB97M(2)": 2.1, "CCSD(T)": 3.0}, "spread_across_methods_in_powers_of_ten": 2.1, "in_ωB97M-V": {"set_by": "the products' parting", "ΔH_kJ_per_mol": 197, "log10_of_the_prefactor_of_exp(−ΔH/RT)_per_s": 19.5}}}, "species": [{"species": "IrCp(CO)(SMe2)", "name": "carbonyl(cyclopentadienyl)(dimethyl sulfide)iridium", "formula": "C8H11IrOS", "spin": "singlet", "spins_tried": ["singlet", "triplet"], "starts_relaxed": {"by the learned potential": 38, "by DFT, until clearly higher": 4}, "in_PBE0-D3(BJ)": {"bonds_to_the_centre": [{"ligand": "Cp", "count": 1, "binds": "by 5 of its 5 possible donor atoms", "distances_Å": {"Ir–C": [2.197, 2.271, 2.271, 2.289, 2.289]}, "sum_of_those_bonds'_orders": 1.15, "ligand's_intrinsic_charge_e": -0.45}, {"ligand": "CO", "count": 1, "distances_Å": {"Ir–C": 1.809}, "bond_order": 1.33, "relaxed_force_constant_N_per_m": 494, "ligand's_intrinsic_charge_e": -0.27}, {"ligand": "SMe2", "count": 1, "distances_Å": {"Ir–S": 2.249}, "bond_order": 0.61, "relaxed_force_constant_N_per_m": 212, "ligand's_intrinsic_charge_e": 0.3}], "angles_degrees": {"C–Ir–Cp": [141], "C–Ir–S": [90], "Cp–Ir–S": [129]}, "centre's_charge_e": {"intrinsic": 0.42, "Bader": 0.38}, "dipole_moment_D": 2.87, "highest_filled_level_eV": -5.08, "orbital_gap_eV": 4.74, "zero_point_energy_kJ_per_mol": 448.8, "entropy_at_298_K_J_per_mol_K": 467, "strongest_harmonic_infrared_bands_[cm⁻¹,km/mol]": [[611, 33], [812, 66], [1045, 36], [2026, 880], [3057, 42]], "atoms_Å": "Ir 0.000 0.000 0.000; C -1.752 0.638 1.327; C -1.787 1.425 0.129; C -0.603 2.189 0.063; C 0.196 1.831 1.197; C -0.547 0.912 2.007; H -2.525 -0.040 1.655; H -2.589 1.436 -0.591; H -0.338 2.894 -0.707; H 1.157 2.253 1.447; H -0.233 0.493 2.948; C 1.665 -0.568 -0.419; O 2.713 -0.970 -0.712; C -0.212 -3.304 -0.547; S -0.890 -1.736 -1.120; C -0.273 -1.813 -2.811; H -0.499 -3.409 0.497; H -0.636 -4.119 -1.136; H 0.874 -3.297 -0.626; H -0.695 -2.686 -3.311; H -0.602 -0.902 -3.307; H 0.815 -1.855 -2.814"}}, {"species": "IrCp(CO)", "name": "carbonyl(cyclopentadienyl)iridium", "formula": "C6H5IrO", "spin": "triplet", "⟨S²⟩_in_ωB97M-V": 2.006, "spins_tried": ["singlet", "triplet"], "electronic_energies_of_other_low_spins_over_this_one_kJ_per_mol": {"broken-symmetry singlet (a mixture of spins, with ⟨S²⟩ = 0.63 in ωB97M-V)": {"ωB97M-V": 8.4, "PBE0-D3(BJ)": 7.5, "r²SCAN-D4": 9.2, "ωB97M(2)": 5.5}}, "starts_relaxed": {"by the learned potential": 82, "by DFT, until clearly higher": 2}, "in_PBE0-D3(BJ)": {"bonds_to_the_centre": [{"ligand": "Cp", "count": 1, "binds": "by 5 of its 5 possible donor atoms", "distances_Å": {"Ir–C": [2.229, 2.241, 2.242, 2.26, 2.26]}, "sum_of_those_bonds'_orders": 1.54, "ligand's_intrinsic_charge_e": -0.31}, {"ligand": "CO", "count": 1, "distances_Å": {"Ir–C": 1.846}, "bond_order": 1.23, "relaxed_force_constant_N_per_m": 412, "ligand's_intrinsic_charge_e": -0.17}], "angles_degrees": {"C–Ir–Cp": [141]}, "centre's_charge_e": {"intrinsic": 0.48, "Bader": 0.36}, "centre's_intrinsic_spin_population": 1.3, "dipole_moment_D": 3.27, "highest_filled_level_eV": -5.59, "orbital_gap_eV": 2.76, "zero_point_energy_kJ_per_mol": 241.9, "entropy_at_298_K_J_per_mol_K": 377, "strongest_harmonic_infrared_bands_[cm⁻¹,km/mol]": [[531, 17], [543, 12], [825, 65], [1023, 26], [2082, 1202]], "atoms_Å": "Ir 0.000 0.000 0.000; C 2.228 -0.115 0.357; C 1.585 -1.145 1.095; C 0.714 -0.533 2.043; C 0.826 0.880 1.889; C 1.759 1.138 0.847; H 2.937 -0.258 -0.443; H 1.730 -2.204 0.956; H 0.101 -1.047 2.766; H 0.293 1.625 2.457; H 2.049 2.111 0.486; C -0.408 0.523 -1.723; O -0.599 0.874 -2.799"}}, {"species": "Me2S", "name": "dimethyl sulfide", "formula": "C2H6S", "smiles": "CSC", "spin": "singlet"}], "notes_on_the_results": {"doubts": ["In ωB97M-V the broken-symmetry singlet (a mixture of spins, with ⟨S²⟩ = 0.63 in ωB97M-V) of IrCp(CO) is only 8 kJ/mol higher, which is too little to be sure of its spin."]}, "run_times": ["search over shapes, conformers and spins, with the learned potential OrbMol-v2, 3 runs (9 to 22 atoms): 14 to 153 s each on 4 vCPUs (AMD EPYC).", "PBE0-D3(BJ) relaxations and vibrations, in the DFT code (22 atoms): 672 s on 16 vCPUs (AMD EPYC).", "single points in four functionals, with PBE0's charges and bond orders, in the DFT code (22 atoms): 133 s on 16 vCPUs (AMD EPYC).", "PBE0-D3(BJ) relaxations and vibrations, in the DFT code (13 atoms): 584 s on 8 vCPUs (AMD EPYC).", "single points in four functionals, with PBE0's charges and bond orders, in the DFT code, 2 runs (13 atoms): 211 to 322 s each on 8 vCPUs (AMD EPYC).", "PBE0-D3(BJ) relaxations and vibrations, in the DFT code (9 atoms): 12 s on 4 vCPUs (AMD EPYC).", "single points in four functionals, with PBE0's charges and bond orders, in the DFT code (9 atoms): 29 s on 4 vCPUs (AMD EPYC).", "PBE0 single points without and with spin–orbit coupling, in the DFT code (22 atoms): 23 s on 8 vCPUs (AMD EPYC).", "CCSD(T) in a triple-zeta basis, and MP2 in a quadruple-zeta one, in the DFT code (22 atoms): 46 s on one H200.", "PBE0 single points without and with spin–orbit coupling, in the DFT code, 2 runs (9 to 13 atoms): 4 to 84 s each on 4 vCPUs (AMD EPYC).", "CCSD(T) in a triple-zeta basis, and MP2 in a quadruple-zeta one, in the DFT code, in which at least one calculation stopped for want of memory (13 atoms): 195 s on 16 vCPUs (AMD EPYC).", "CCSD(T) in a triple-zeta basis, and MP2 in a quadruple-zeta one, in the DFT code (13 atoms): 778 s on 32 vCPUs (AMD EPYC).", "CCSD(T) in a triple-zeta basis, and MP2 in a quadruple-zeta one, in the DFT code (9 atoms): 10 s on 8 vCPUs (AMD EPYC).", "PBE0-D3(BJ) single points of the two unrelaxed fragments, in the DFT code (13 atoms): 16 s on 8 vCPUs (AMD EPYC)."]}